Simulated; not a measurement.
{"material": "amorphous Al₀.₇Ti₀.₃O₁.₆₅ on monolayer WS₂", "family": "amorphous insulators on monolayer channels", "design": {"channel": "WS2", "host": "Al", "guest": "Ti", "share": 0.3, "nitrogen": 0}, "what": "one periodic stack of amorphous Al₀.₇Ti₀.₃O₁.₆₅ and monolayer WS₂, with two interfaces", "formula": "Al34Ti15W12H8O85S24", "method": "A stack is periodic, with one perfect trigonal prismatic sheet of 12 formula units between the two faces of a film of the insulator. The film was melted and quenched alone by the learned potential PET-MAD, with every mass set to 25 u, and four hydrogens on each face, which extra anions balance (two H₂O in an oxide). Restraints kept it within 21 Å, the anions apart, and each hydrogen on an anion near its face. That potential, with D3's dispersion, laid the sheet on the film and set the stack's height. Then r²SCAN+rVV10 relaxed its atoms for up to about eight steps at Γ, and r²SCAN at one other k-point lined up the sheet and the film's middle by the potentials at their atoms. The insulator's edges are medians over 6 cells of the glass alone, which PET-MAD quenched and r²SCAN relaxed. They are from PBE0 with 1/ε∞ of exact exchange, in one snapshot of PET-MAD's zero-point and 300 K vibrations. The sheet is cut from the 2H crystal, as r²SCAN+rVV10 relaxes that. Its edges are the free sheet's in HSE06, each moved as spin–orbit coupling moves r²SCAN's. The code is our DFT code, but for the crystal, the spin–orbit shifts and the glass's ε∞, which are VASP's.", "check_against_measurements": {"summary": "This method failed its check, against 20 barriers for holes by photoemission on MoS₂ and WS₂ of one or more layers. A change of insulator was 1.31 eV off (root mean square), where 0.5 was allowed and predicting no change gives 1.28. The values were 1.0 eV off, and the worst, one each of TiO₂ and ZnO, 2.5 eV. Three changes of channel on silica were 0.95 eV off, against 0.57. Six conduction edges by internal photoemission were from 0.4 eV too low to 1.4 eV too high. These figures are from before hydrogen was tethered to the anions in the melt. The channel's gap, which the barrier for electrons subtracts, is unchecked, as are the density, the permittivity and the bonds.", "properties": {}}, "caveats": ["The barriers rest on the dipoles of the film's faces, which the potential and the assumed amount of hydrogen set, and the standard errors leave that out. The potential feels no long-range field, and nothing keeps a film unpolarised. So a stack's barriers are for the film's middle, between faces whose own can differ by 2 eV. An insulator that is grown on a sheet may meet it quite differently, and its screening of the sheet's gap isn't included.", "A stack has a gap if r²SCAN gives it over 0.3 eV at its one k-point. The others are averaged in, and the mean is unsound if they are the majority.", "By our own rule, a cell is partly crystallised if its cations' strongest Bragg peak is over half a perfect crystal's. Glassy ones have 0.15 to 0.4 of it, and some lie between.", "The hybrid's gaps of these glasses can miss those of real films by about 2 eV either way. Silica's is 9.9 eV against a measured 8.9 (Afanas'ev and Stesmans, 2000).", "The quick quench leaves defects in some films, such as molecules of water, or silicon with under four anions."], "against_photoemission": "This very pair wasn't compared. In the check's Al₂O₃ on monolayer WS₂, the barrier for holes is 0.32 eV above one group's measured value. This design may miss by another amount.", "this_stack": {"electron_barrier_ev": 0.879, "hole_barrier_ev": 3.083, "r2scan_gap_at_one_k_point_ev": 1.595}, "mean_of_all_stacks": {"electron_barrier_ev": 0.918, "hole_barrier_ev": 3.051, "percent_with_a_gap": 100.0}, "partly_crystallised": false, "strongest_bragg_peak_of_the_cations": 0.244, "closest_pair_across_without_hydrogen": {"atoms": "S–O", "angstrom": 2.93}, "hydrogens_on_no_anion": 0, "oxygens_with_two_or_more_hydrogens": 0, "quench_ps": 15.0, "structure_from_learned_potential": {"lattice_angstrom": [[10.97, 0.0, 0.0], [-5.485, 9.5, 0.0], [0.0, 0.0, 26.521]], "sites_fractional": [["W", 0.1752, 0.6629, 0.0552], ["S", 0.8409, 0.3285, 0.997], ["S", 0.8414, 0.3289, 0.1143], ["W", 0.3412, 0.9961, 0.0554], ["S", 0.008, 0.6622, 0.9968], ["S", 0.0082, 0.662, 0.1143], ["W", 0.1754, 0.1628, 0.0555], ["S", 0.8415, 0.8297, 0.9969], ["S", 0.8415, 0.8292, 0.1145], ["W", 0.3424, 0.4958, 0.0547], ["S", 0.0084, 0.1622, 0.9969], ["S", 0.0083, 0.1633, 0.1144], ["W", 0.5077, 0.829, 0.0556], ["S", 0.1741, 0.4956, 0.9961], ["S", 0.1764, 0.4964, 0.1128], ["W", 0.5068, 0.3286, 0.0553], ["S", 0.1741, 0.9953, 0.9965], ["S", 0.1745, 0.9957, 0.1144], ["W", 0.6743, 0.6626, 0.0556], ["S", 0.3411, 0.3286, 0.9959], ["S", 0.3414, 0.33, 0.1142], ["W", 0.8415, 0.9961, 0.0558], ["S", 0.5092, 0.6636, 0.9962], ["S", 0.5076, 0.6623, 0.1143], ["W", 0.6742, 0.1622, 0.0555], ["S", 0.3415, 0.8293, 0.9964], ["S", 0.3406, 0.829, 0.1143], ["W", 0.8412, 0.4951, 0.0558], ["S", 0.5081, 0.1625, 0.9964], ["S", 0.5081, 0.163, 0.1143], ["W", 0.0083, 0.8292, 0.0556], ["S", 0.6744, 0.4955, 0.997], ["S", 0.6743, 0.4958, 0.1143], ["W", 0.0078, 0.3287, 0.0553], ["S", 0.6747, 0.9955, 0.9971], ["S", 0.6749, 0.9965, 0.1145], ["O", 0.415, 0.089, 0.5753], ["Ti", 0.1594, 0.4037, 0.8019], ["O", 0.7721, 0.4872, 0.6098], ["O", 0.8064, 0.9968, 0.4546], ["Al", 0.0128, 0.8335, 0.569], ["Ti", 0.2161, 0.1678, 0.4665], ["O", 0.1006, 0.164, 0.6628], ["O", 0.8761, 0.4054, 0.3003], ["O", 0.9861, 0.7254, 0.3314], ["O", 0.8069, 0.401, 0.7016], ["O", 0.0209, 0.8532, 0.6376], ["O", 0.3849, 0.6728, 0.6852], ["Ti", 0.7597, 0.1977, 0.3161], ["O", 0.3363, 0.0994, 0.4766], ["O", 0.5234, 0.6356, 0.7573], ["O", 0.9714, 0.3321, 0.7857], ["O", 0.5182, 0.267, 0.6414], ["O", 0.5609, 0.5201, 0.4388], ["Al", 0.2454, 0.3164, 0.6414], ["Ti", 0.5372, 0.5842, 0.6902], ["O", 0.7299, 0.592, 0.3117], ["O", 0.679, 0.7717, 0.3447], ["O", 0.8531, 0.2766, 0.4658], ["Al", 0.4975, 0.0707, 0.382], ["Al", 0.9115, 0.8697, 0.7931], ["Ti", 0.1893, 0.8191, 0.3386], ["Al", 0.7465, 0.5308, 0.5456], ["Al", 0.5914, 0.8692, 0.3415], ["O", 0.8037, 0.4396, 0.7909], ["Al", 0.8373, 0.5688, 0.742], ["O", 0.3256, 0.0909, 0.77], ["Ti", 0.687, 0.0209, 0.6814], ["O", 0.2944, 0.2755, 0.5829], ["Al", 0.8834, 0.0345, 0.2991], ["Al", 0.4662, 0.7993, 0.5278], ["O", 0.2208, 0.2901, 0.783], ["O", 0.5575, 0.4011, 0.5419], ["O", 0.6208, 0.6696, 0.6318], ["Al", 0.4697, 0.0806, 0.64], ["O", 0.0279, 0.4588, 0.2114], ["O", 0.5359, 0.9917, 0.5154], ["O", 0.6146, 0.0572, 0.6203], ["Al", 0.0168, 0.3887, 0.2696], ["Al", 0.1598, 0.6943, 0.7756], ["Ti", 0.2871, 0.5788, 0.3474], ["O", 0.5824, 0.159, 0.3255], ["O", 0.683, 0.5376, 0.7055], ["Ti", 0.9655, 0.9843, 0.6674], ["O", 0.7876, 0.473, 0.3907], ["O", 0.0604, 0.9923, 0.8257], ["O", 0.845, 0.1294, 0.5434], ["Al", 0.9237, 0.038, 0.5129], ["Al", 0.3818, 0.4281, 0.4143], ["Al", 0.7164, 0.7807, 0.581], ["O", 0.5715, 0.9552, 0.3939], ["O", 0.2603, 0.2445, 0.4068], ["O", 0.6119, 0.1847, 0.4298], ["Al", 0.1234, 0.7941, 0.6706], ["O", 0.2244, 0.448, 0.6054], ["O", 0.0993, 0.365, 0.8662], ["O", 0.7584, 0.8705, 0.8147], ["Ti", 0.277, 0.6305, 0.6291], ["O", 0.689, 0.6547, 0.532], ["O", 0.2529, 0.8429, 0.2747], ["O", 0.9327, 0.3916, 0.5713], ["O", 0.5605, 0.5711, 0.8618], ["O", 0.3298, 0.2172, 0.8702], ["O", 0.7899, 0.9502, 0.6462], ["Ti", 0.3417, 0.9682, 0.5159], ["O", 0.3167, 0.7743, 0.4874], ["O", 0.6351, 0.8635, 0.5552], ["Al", 0.2254, 0.3672, 0.5415], ["O", 0.0842, 0.2059, 0.5161], ["O", 0.1983, 0.6754, 0.3661], ["O", 0.832, 0.6489, 0.8952], ["O", 0.8699, 0.4092, 0.8828], ["O", 0.1079, 0.6463, 0.6347], ["Al", 0.9017, 0.934, 0.419], ["Al", 0.7295, 0.1004, 0.4319], ["O", 0.0392, 0.6901, 0.7269], ["Ti", 0.9045, 0.2793, 0.8588], ["O", 0.705, 0.9994, 0.299], ["O", 0.9431, 0.9261, 0.7296], ["O", 0.8433, 0.1234, 0.8979], ["O", 0.721, 0.1383, 0.8067], ["Al", 0.2731, 0.5982, 0.4755], ["O", 0.3391, 0.3727, 0.4898], ["Ti", 0.891, 0.5703, 0.8462], ["O", 0.5029, 0.799, 0.8193], ["Al", 0.8523, 0.5365, 0.3297], ["O", 0.9013, 0.9044, 0.5589], ["O", 0.3908, 0.4169, 0.6788], ["O", 0.1417, 0.4555, 0.5085], ["O", 0.0359, 0.0016, 0.4641], ["O", 0.0739, 0.6662, 0.8327], ["O", 0.8225, 0.188, 0.3748], ["O", 0.3255, 0.8335, 0.7573], ["O", 0.2975, 0.9463, 0.6711], ["O", 0.5486, 0.0957, 0.7053], ["O", 0.3689, 0.7619, 0.5859], ["O", 0.4197, 0.4792, 0.3477], ["Al", 0.9531, 0.5398, 0.5966], ["O", 0.175, 0.8986, 0.543], ["Al", 0.4462, 0.2626, 0.5798], ["Al", 0.3806, 0.0007, 0.7331], ["O", 0.9358, 0.9779, 0.3547], ["O", 0.2395, 0.584, 0.7748], ["Al", 0.594, 0.6993, 0.8186], ["O", 0.7708, 0.4886, 0.4816], ["O", 0.4449, 0.7197, 0.3155], ["O", 0.431, 0.6261, 0.5094], ["O", 0.8311, 0.1695, 0.7082], ["O", 0.8852, 0.8852, 0.2709], ["Ti", 0.5621, 0.6031, 0.309], ["O", 0.9344, 0.204, 0.2772], ["Al", 0.519, 0.5227, 0.5058], ["Ti", 0.7993, 0.2779, 0.754], ["O", 0.8424, 0.7531, 0.4091], ["O", 0.8502, 0.6859, 0.7931], ["Al", 0.7432, 0.5812, 0.431], ["Al", 0.6584, 0.9551, 0.7997], ["Al", 0.7583, 0.3529, 0.442], ["O", 0.5373, 0.5995, 0.2413], ["O", 0.2971, 0.5338, 0.4171], ["Al", 0.853, 0.784, 0.335], ["Al", 0.9588, 0.3113, 0.5207], ["O", 0.9369, 0.6572, 0.5539], ["O", 0.6037, 0.9018, 0.7348], ["Al", 0.6707, 0.0381, 0.5607], ["Al", 0.678, 0.4061, 0.6635], ["O", 0.3148, 0.9724, 0.3727], ["Ti", 0.2314, 0.1406, 0.8124], ["O", 0.1713, 0.4589, 0.3038], ["Al", 0.4238, 0.7346, 0.7532], ["H", 0.4695, 0.617, 0.2249], ["H", 0.845, 0.8414, 0.2391], ["H", 0.3487, 0.9072, 0.2649], ["H", 0.1147, 0.5011, 0.193], ["H", 0.6413, 0.5875, 0.8818], ["H", 0.8279, 0.619, 0.9297], ["H", 0.8855, 0.0646, 0.8959], ["H", 0.4049, 0.3145, 0.8712]]}, "structure_after_r2scan": {"lattice_angstrom": [[10.97, 0.0, 0.0], [-5.485, 9.5, 0.0], [0.0, 0.0, 26.521]], "sites_fractional": [["W", 0.1791, 0.6303, 0.0597], ["S", 0.8455, 0.2974, 0.001], ["S", 0.846, 0.2974, 0.1194], ["W", 0.3456, 0.9638, 0.06], ["S", 0.0119, 0.6303, 0.0008], ["S", 0.0126, 0.6311, 0.1189], ["W", 0.1795, 0.1307, 0.0599], ["S", 0.8455, 0.798, 0.0014], ["S", 0.8456, 0.7973, 0.1195], ["W", 0.346, 0.4637, 0.0591], ["S", 0.0125, 0.1307, 0.0011], ["S", 0.0129, 0.1314, 0.1193], ["W", 0.5123, 0.7972, 0.0599], ["S", 0.1786, 0.4637, 0.0002], ["S", 0.1811, 0.464, 0.1182], ["W", 0.5124, 0.2972, 0.06], ["S", 0.1792, 0.9639, 0.0007], ["S", 0.1792, 0.9642, 0.1192], ["W", 0.6789, 0.6303, 0.0601], ["S", 0.3459, 0.2965, 0.0004], ["S", 0.3459, 0.2979, 0.1189], ["W", 0.8455, 0.9644, 0.0604], ["S", 0.5134, 0.6313, 0.0004], ["S", 0.5114, 0.6299, 0.1186], ["W", 0.6793, 0.1308, 0.0602], ["S", 0.3459, 0.7974, 0.0007], ["S", 0.3452, 0.7966, 0.1192], ["W", 0.8455, 0.4638, 0.0602], ["S", 0.5126, 0.1305, 0.0009], ["S", 0.5123, 0.1306, 0.1192], ["W", 0.0127, 0.7976, 0.0601], ["S", 0.679, 0.4638, 0.0009], ["S", 0.6788, 0.4637, 0.1193], ["W", 0.0125, 0.2978, 0.06], ["S", 0.6787, 0.9639, 0.0011], ["S", 0.6785, 0.9638, 0.1195], ["O", 0.418, 0.0976, 0.5749], ["Ti", 0.1508, 0.4032, 0.7983], ["O", 0.7765, 0.5177, 0.61], ["O", 0.8103, 0.0129, 0.4521], ["Al", 0.0141, 0.8435, 0.5669], ["Ti", 0.2157, 0.1675, 0.4653], ["O", 0.0989, 0.1666, 0.6592], ["O", 0.8715, 0.4155, 0.2971], ["O", 0.9791, 0.7335, 0.3288], ["O", 0.8131, 0.4136, 0.6976], ["O", 0.0241, 0.8586, 0.6358], ["O", 0.3799, 0.6759, 0.687], ["Ti", 0.755, 0.208, 0.3131], ["O", 0.3424, 0.1043, 0.4732], ["O", 0.5221, 0.6404, 0.7583], ["O", 0.9689, 0.3475, 0.7793], ["O", 0.5278, 0.2776, 0.6399], ["O", 0.559, 0.5331, 0.4389], ["Al", 0.2466, 0.3227, 0.6418], ["Ti", 0.5333, 0.5894, 0.691], ["O", 0.7223, 0.6007, 0.3087], ["O", 0.6736, 0.7808, 0.3409], ["O", 0.8492, 0.2896, 0.4636], ["Al", 0.4939, 0.0799, 0.3801], ["Al", 0.9151, 0.8744, 0.7913], ["Ti", 0.1819, 0.8247, 0.3382], ["Al", 0.7515, 0.5437, 0.543], ["Al", 0.5864, 0.8781, 0.3389], ["O", 0.7904, 0.4392, 0.7875], ["Al", 0.8379, 0.5764, 0.741], ["O", 0.3321, 0.1061, 0.7667], ["Ti", 0.6875, 0.0233, 0.6796], ["O", 0.3052, 0.2901, 0.5841], ["Al", 0.8787, 0.0446, 0.2945], ["Al", 0.4648, 0.8046, 0.5292], ["O", 0.2019, 0.2856, 0.7742], ["O", 0.5639, 0.4076, 0.5397], ["O", 0.6083, 0.6733, 0.6315], ["Al", 0.4756, 0.0902, 0.6394], ["O", 0.0533, 0.486, 0.2124], ["O", 0.536, 0.9983, 0.5149], ["O", 0.619, 0.0649, 0.6188], ["Al", 0.0164, 0.3999, 0.2688], ["Al", 0.1594, 0.6988, 0.776], ["Ti", 0.2802, 0.5868, 0.3501], ["O", 0.5788, 0.169, 0.3237], ["O", 0.6839, 0.5482, 0.7049], ["Ti", 0.9656, 0.9871, 0.6649], ["O", 0.779, 0.4819, 0.3873], ["O", 0.0667, 0.9948, 0.8228], ["O", 0.852, 0.1427, 0.5411], ["Al", 0.9277, 0.0458, 0.5106], ["Al", 0.3775, 0.4352, 0.416], ["Al", 0.7155, 0.7899, 0.5829], ["O", 0.5703, 0.9659, 0.3917], ["O", 0.2587, 0.2516, 0.4067], ["O", 0.6093, 0.195, 0.4275], ["Al", 0.1275, 0.8021, 0.67], ["O", 0.2194, 0.4506, 0.6061], ["O", 0.085, 0.3499, 0.8609], ["O", 0.7618, 0.8754, 0.8118], ["Ti", 0.2776, 0.6346, 0.63], ["O", 0.6874, 0.6635, 0.5332], ["O", 0.243, 0.8362, 0.2741], ["O", 0.9102, 0.4, 0.5695], ["O", 0.5675, 0.5784, 0.8618], ["O", 0.3245, 0.2404, 0.864], ["O", 0.787, 0.9472, 0.6437], ["Ti", 0.3441, 0.9772, 0.5153], ["O", 0.3116, 0.7766, 0.4907], ["O", 0.6376, 0.8724, 0.5537], ["Al", 0.2243, 0.3658, 0.5415], ["O", 0.0976, 0.1973, 0.5177], ["O", 0.1918, 0.6848, 0.3686], ["O", 0.83, 0.6444, 0.8955], ["O", 0.8573, 0.3998, 0.8788], ["O", 0.1096, 0.6537, 0.6336], ["Al", 0.8999, 0.9457, 0.415], ["Al", 0.7293, 0.1129, 0.4287], ["O", 0.043, 0.6984, 0.7262], ["Ti", 0.8903, 0.2695, 0.8551], ["O", 0.7002, 0.0094, 0.2966], ["O", 0.9459, 0.9305, 0.7272], ["O", 0.8346, 0.1193, 0.8973], ["O", 0.7282, 0.144, 0.8046], ["Al", 0.2664, 0.5998, 0.4785], ["O", 0.3404, 0.3784, 0.4893], ["Ti", 0.8824, 0.5641, 0.8452], ["O", 0.5078, 0.8073, 0.8195], ["Al", 0.8444, 0.5451, 0.326], ["O", 0.9008, 0.9123, 0.558], ["O", 0.3882, 0.4197, 0.6811], ["O", 0.1329, 0.4493, 0.5099], ["O", 0.0339, 0.0043, 0.46], ["O", 0.065, 0.6566, 0.8317], ["O", 0.8211, 0.2013, 0.3718], ["O", 0.3262, 0.8416, 0.7589], ["O", 0.3028, 0.9531, 0.6707], ["O", 0.554, 0.1045, 0.705], ["O", 0.374, 0.7709, 0.5887], ["O", 0.415, 0.4887, 0.3497], ["Al", 0.9527, 0.5545, 0.5964], ["O", 0.1762, 0.917, 0.5408], ["Al", 0.4533, 0.2726, 0.5788], ["Al", 0.3848, 0.0085, 0.733], ["O", 0.9298, 0.988, 0.3505], ["O", 0.2422, 0.5916, 0.7764], ["Al", 0.5975, 0.7059, 0.8189], ["O", 0.7737, 0.5049, 0.4782], ["O", 0.436, 0.7255, 0.3165], ["O", 0.4243, 0.6276, 0.5126], ["O", 0.8317, 0.1728, 0.7051], ["O", 0.879, 0.8944, 0.2667], ["Ti", 0.5514, 0.6083, 0.3081], ["O", 0.9295, 0.2147, 0.2729], ["Al", 0.519, 0.5298, 0.5064], ["Ti", 0.796, 0.2849, 0.7492], ["O", 0.8367, 0.7642, 0.4055], ["O", 0.8527, 0.6912, 0.7917], ["Al", 0.7398, 0.5933, 0.4278], ["Al", 0.6625, 0.9606, 0.7985], ["Al", 0.7535, 0.3647, 0.4389], ["O", 0.5155, 0.5949, 0.2414], ["O", 0.2909, 0.5396, 0.4198], ["Al", 0.8465, 0.7932, 0.3307], ["Al", 0.9462, 0.3258, 0.52], ["O", 0.9445, 0.6687, 0.5503], ["O", 0.6034, 0.9072, 0.7339], ["Al", 0.6754, 0.0471, 0.5586], ["Al", 0.6822, 0.4225, 0.6616], ["O", 0.3111, 0.9802, 0.3698], ["Ti", 0.2301, 0.1506, 0.8075], ["O", 0.161, 0.4627, 0.3086], ["Al", 0.4228, 0.7397, 0.7551], ["H", 0.437, 0.5905, 0.2236], ["H", 0.8414, 0.8516, 0.2345], ["H", 0.3325, 0.9083, 0.2613], ["H", 0.1286, 0.5819, 0.2099], ["H", 0.6434, 0.5968, 0.8849], ["H", 0.8953, 0.712, 0.9192], ["H", 0.8999, 0.0958, 0.9132], ["H", 0.4084, 0.3325, 0.8664]]}, "definitions": "The barrier for holes is the channel's valence edge less the insulator's, and that for electrons is the insulator's conduction edge less the channel's. By our own rule, the glass's valence edge passes over one filled level for every 20 anions, which in oxides usually puts it 0.2 to 0.7 eV under the highest, and with nitrogen can put it further. Its conduction edge passes over up to as many empty levels that are spread over fewer than ten atoms.", "run_times": ["r²SCAN and HSE06 on the channel in our DFT code, 2 runs (3 to 12 atoms): 22 to 28 s each on 16 vCPUs (AMD EPYC, Intel Xeon).", "melt, quench and vibrations of the glass with PET-MAD, 6 runs (114 atoms): 2,612 to 3,048 s each on 4 vCPUs (AMD EPYC).", "r²SCAN relaxation of the glass in our DFT code, 6 runs (114 atoms): 104 to 600 s each on 16 vCPUs (AMD EPYC, Intel Xeon).", "levels of the glass in our DFT code, once with HSE06 and twice with dielectric-dependent PBE0, 6 runs (114 atoms): 201 to 953 s each on 16 vCPUs (AMD EPYC).", "melt and quench of the film with PET-MAD, 16 runs (142 atoms): 2,264 to 2,552 s each on 4 vCPUs (AMD EPYC).", "relaxation of the sheet on the film with PET-MAD and D3, 16 runs (178 atoms): 269 to 775 s each on 4 vCPUs (AMD EPYC, Intel Xeon).", "r²SCAN+rVV10 relaxation of the stack in our DFT code, 16 runs (178 atoms): 60 to 148 s each on 16 vCPUs (AMD EPYC, Intel Xeon)."]}